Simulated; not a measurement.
{"formula": "Y3AlO6", "space_group": "Cmc2_1", "property": "point defect", "of": {"defect": "Al vacancy"}, "method": {"name": "r²SCAN supercell at one k-point, searched from several starting structures in PBEsol, corrected for its size, and set against HSE06's band edges", "program": "VASP 6.6.1, with our DFT code for the band edges and the permittivity, and pydefect 0.10.1 for the correction", "known_error": "This sort of defect wasn't checked systematically, but donors' levels deeper than 0.1 eV were 0.4 eV from measured ones on average, and anion vacancies' 0.6 eV; formation energies were 0.5 eV off for Schottky and Frenkel pairs, nearly all in halides, and a like calculation of neutral oxygen vacancies was 0.8 eV off."}, "notes": ["Charges from +3 to −3 were calculated, in a supercell of 80 atoms whose images lie 10.3 Å apart. There, at one mean-value k-point, away from Γ, VASP relaxed 60 defect structures with PBEsol, and then, with r²SCAN, the best at each charge that the defect held. A relaxation stops, often at its first step in the second functional, once it is predicted to gain under 4 meV more in the first or 8 meV in the second, and that gain is counted. One that runs out of steps may have up to 50 meV left. The size correction (after Kumagai and Oba) uses a static permittivity of 12.8 to 13.7 by axis.", "Only the nearest neighbours are listed, so longer bonds may be left out.", "The remaining notes are on the crystal's structure and ground state.", "The gap in r²SCAN is typically 20 to 30% too narrow, by our tests."], "caution": "Some of these results are doubtful; see the notes after them.", "values": {"stable_charges": null, "transition_levels": null, "formation_energy_with_fermi_level_at_valence_band_top_eV": null, "formation_energy_with_fermi_level_in_mid_gap_eV": null}, "structure": {"cell": {"a": 8.818, "b": 11.051, "c": 5.355}, "sites": [["Y", "4a", 0, 0.1032, 0], ["Y", "8b", 0.1927, 0.3941, 0.0447], ["Al", "4a", 0, 0.3056, 0.5813], ["O", "4a", 0, 0.2864, 0.2539], ["O", "4a", 0, 0.4548, 0.7065], ["O", "8b", 0.153, 0.238, 0.7453], ["O", "8b", 0.1605, 0.0157, 0.2738]], "relaxed_in": "r²SCAN", "starting_structure": "a calculated one from the Materials Project"}, "ground_state": {"method": "r²SCAN", "program": "our DFT code", "energy_above_hull_meV_per_atom": 15, "magnetic_order": "none"}, "notes_on_the_results": {"notes": ["The band edges are HSE06's, by our DFT code, 6.1 eV apart. Aligned by the mean electrostatic potential, HSE06's valence-band top lies 0.76 eV below r²SCAN's, and its conduction-band bottom 0.21 eV above r²SCAN's, whose gap is 5.10 eV with the supercell's settings. Unless it is said below, a deep level stays put while those edges move, so its depth changes by that edge's shift.", "The defect's levels aren't settled, since at a charge of +1 and −1 a run didn't finish or didn't settle.", "The study goes on without counting those runs of the defect, so none of the numbers below is settled. As the Fermi level rises through the gap, the defect's charge goes from +3 to +2, then +1, then −2, then −3. (+3/+2) lies 0.50 eV above the valence-band top and 5.58 eV below the conduction-band bottom. (+2/+1) lies 0.83 eV above the valence-band top and 5.25 eV below the conduction-band bottom. (+1/−2) isn't settled: at a charge of −1, a state that holds its hole may be missing. The charge of +1 may not be stable at all, since the state at a charge of −1 may lie lower. (−2/−3) lies 2.42 eV above the valence-band top and 3.66 eV below the conduction-band bottom: its hole traps itself on a single O (one with 4 Y neighbours). That comes from the closed shell's own orbital, counted from the band edge, which avoids the self-interaction that spreads such a carrier. This level moves with that edge, so HSE06's shift is no part of its depth.", "At a charge of −3, its 4 nearest O (at first 1.77 Å away) move about 0.4 Å outwards. At a charge of +1, one O atom nearby moves 1.6 Å, into the empty site, and then has 2 O at 1.47 Å. At a charge of +2, with one unpaired electron and 61% of the atoms' spin on one O, one O atom nearby moves 1.7 Å, into the empty site, and then has 2 O at 1.45 Å. At a charge of +3, one O atom nearby moves 1.6 Å, into the empty site, and then has 2 O at 1.44 Å, while one other O atom moves 1.4 Å towards the site, and 4 atoms have between them formed 3 O–O bonds of 1.44 to 1.47 Å. At a charge of −2 the defect has the trapped hole. 77% of its orbital is on one O, with 7% on another O nearby. The first O's 4 bonds to Y, of 2.37 to 2.41 Å, lengthen by between 0.08 and 0.14 Å.", "Formation energy, not settled: 0.89 eV with the Fermi level in mid-gap (1.63 eV at the valence-band top and −8.22 eV at the conduction-band bottom), under the conditions of growth that favour the defect most, with a chemical potential, counted from the element at 0 K, of −6.86 eV for Al, in equilibrium with O₂ gas at 1000 K and 1 bar, solid Y₂O₃ from the Materials Project and solid YAlO₃ from the Materials Project. Under the conditions that favour it least, it costs 6.67 eV more. Where the energy is below zero, the defect would form until it had moved the Fermi level. These energies put the crystal 15 meV per atom above its competing phases of other formulas, which is within the functional's error, so it is taken as level with them, which narrows the chemical potentials' range or fixes them.", "At a charge of −2 the defect can capture an electron from the conduction-band bottom, which frees 3.66 eV. Its luminescence isn't settled, since its levels aren't, so these numbers are only for information. The atoms then move, by 2.4 amu^½ Å in mass-weighted distance, and give 1.12 eV to phonons, so the emission peaks at 2.54 eV. Of that relaxation, 0.37 eV is the correction for the cell's size, mostly for the ions' polarisation beyond it. The motion and its forces are only those within the cell. By the forces that set off that motion, the phonons' mean energy is 51 meV, and so the Huang–Rhys factor is 22. That makes the band 0.56 eV wide at half its height in the cold, and 0.65 eV at 300 K. The two states' parabolas cross 1.4 eV up, which is the classical barrier to capture without light. Any error in HSE06's gap passes into these energies.", "At a charge of +3, +1 and −1 at least one starting structure didn't settle, or rearranged the whole cell, and is left out. At a charge of −1 or above, the vacancy's holes can bond the anions around it in many ways. So further starting structures brought those anions together, or moved one towards the empty site. The most promising new structures, if any, were also relaxed in r²SCAN, and count where it finds them clearly lower. A still lower one isn't ruled out.", "These further numbers aren't settled. A state at a charge of −1 isn't counted, since this method can't put a further, loosely held hole on the same footing as the trapped first one. If it is counted, then by r²SCAN's own states, at +3, +2, +1, 0, −1, −2 and −3, without the trapped one, the metastable (−1/−2) lies 1.61 eV above the valence-band top, and (+1/−2) lies 1.64 eV above the valence-band top.", "The remaining notes are on the crystal's structure and ground state.", "Learned potentials relaxed some other structures of this formula and put them higher, and DFT didn't calculate them, so one may still be lower."]}, "run_times": {"this_property": ["Our DFT code, r²SCAN single point (20 atoms, 48 k-points): 19 s on 4 vCPUs (Intel Xeon Platinum 8488C).", "Our DFT code, HSE06 single point with band energies (20 atoms, 36 k-points, bands at 5 k-points): 1.9 min on 16 vCPUs (AMD EPYC).", "Our DFT code, r²SCAN single point with band energies (20 atoms, 90 k-points, bands at 4 k-points): 14 s on 4 vCPUs (AMD EPYC 9R45).", "Our DFT code, r²SCAN DFPT Γ-point phonons, permittivity and Born charges with their ground state (20 atoms, 48 k-points, further k-points of its own for the field's response): 39 s on 16 vCPUs (AMD EPYC).", "pydefect, finite-size charge corrections, 72 runs: 2 to 4 s each on 4 vCPUs, summing to 3.3 min.", "Its runs, timed or not, include those on the perfect crystal, and any on an element, but not those behind its hull of competing phases."]}}